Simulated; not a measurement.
{"material": "bilayer BiTeCl", "family": "bilayers of layered halides, oxides and other crystals", "design": {"layer": "BiTeCl"}, "joint": "bilayer BiTeCl", "method": "Two layers in vacuum, at 0 K, with their atoms and lattice relaxed in r²SCAN+rVV10 (PAW, 500 eV, and 700 eV for the lattice). They are also pressed up to 1.2 Å closer and relaxed again, and the lower minimum is kept. Stiffnesses are those between the layers' centres of mass, with each plane of atoms free to move as a whole, and that for shear is the mean of two directions. The parted layers keep the joint's lattice. Where a crystal has two unlike gaps that alternate, only one is calculated. Band gaps are found on a k-mesh, where any spin–orbit shift is r²SCAN's, and any shift to HSE06 is interpolated from a mesh that may be coarser. Energies and forces have no spin–orbit coupling or dipole correction. No other stacking, magnetic order or charge-density wave is sought.", "check_against_measurements": {"summary": "The gap was compared with those of 43 bulk crystals (Crystallography Open Database), 36 of them with halogens outermost. On the 40 that gave a value it was 0.02 Å too wide on average, and 0.11 Å off in a change between two of them, against 1.0 Å for predicting none. Only three had gaps under 2 Å, which came out about 0.16 Å too narrow, and without them the error is 0.09 Å against 0.46. All but one had at most 8 atoms in a layer's cell, as only half of the list does. The comparison leaves out hydroxides, which are unchecked, and five layers with pnictogens outermost that had been compared earlier, one of which was 1.1 Å wider than its bulk crystal. The stiffnesses were compared with 13 crystals' each, nearly all from a bulk crystal's elastic constants or vibrations, which needn't be a bilayer's. A change in the shear stiffness was off by a factor of 2.3, against 2.7 for predicting none, and one in the normal stiffness by a factor of 2.6, which is no better than predicting none. Without that same pnictogen the factors are 1.5 and 1.9. The work of separation is unchecked.", "properties": {"gap between the layers": {"bar": "met", "least_change_taken_as_resolved": "0.35 Å"}}, "failed": {"normal stiffness": "an error in a change of 0.96 in the logarithm, against a bar of 0.25 and 0.88 for predicting no change"}}, "start": "The layers began as they lie in a library's structure of the crystal, in space group 186, which a learned potential had relaxed. Their gap began at 3.24 Å. Once relaxed, they were pressed 1.2 Å closer and relaxed again, which led to the same energy, within 0.002 J/m².", "spins": "The calculation has no spin polarisation.", "k_mesh": [15, 15], "values": {"normal_stiffness_GPa_per_nm": 33.7, "breathing_mode_per_cm": 21.9, "breathing_mode_share_of_rigid_motion": 1.0, "shear_stiffness_GPa_per_nm": 12.9, "shear_modes_per_cm": [13.6, 13.6], "gap_between_outermost_nuclei_angstrom": 3.002, "nearest_atoms": "Te–Cl", "nearest_distance_angstrom": 3.88, "work_of_separation_J_per_m2": 0.214, "rigid_pull_angstrom_and_J_per_m2": [[-0.357, 0.0323], [-0.177, 0.0068], [0.003, 0.0], [0.183, 0.0052], [0.363, 0.0175], [0.543, 0.0335], [0.723, 0.0508], [0.903, 0.068], [1.083, 0.0842]], "one_layer_as_it_lies_in_the_joint": {"method": "HSE06 plus r²SCAN's spin–orbit shift", "band_gap_eV": 1.5}, "bilayer": {"method": "HSE06 plus r²SCAN's spin–orbit shift", "band_gap_eV": 0.49}}, "structure_before_relaxing": {"lattice_angstrom": [[4.3398, 0.0, 0.0], [-2.1699, 3.7584, 0.0], [0.0, 0.0, 25.92]], "symbols": ["Bi", "Cl", "Te", "Bi", "Cl", "Te"], "positions_angstrom": [[0.0, 2.506, 9.605], [0.0, 0.0, 7.976], [2.17, 1.253, 11.34], [2.17, 1.253, 16.209], [0.0, 0.0, 14.58], [0.0, 2.506, 17.944]], "layer": [0, 0, 0, 1, 1, 1]}, "structure": {"lattice_angstrom": [[4.259, 0.0, 0.0], [-2.1295, 3.6884, 0.0], [0.0, 0.0, 25.92]], "symbols": ["Bi", "Cl", "Te", "Bi", "Cl", "Te"], "positions_angstrom": [[0.0, 2.459, 9.707], [0.0, 0.0, 8.088], [2.129, 1.229, 11.462], [2.129, 1.229, 16.073], [0.0, 0.0, 14.464], [0.0, 2.459, 17.829]], "layer": [0, 0, 0, 1, 1, 1]}, "run_times": ["r²SCAN+rVV10 relaxation of the lattice in the DFT code, 2 runs (6 atoms): 150 to 197 s each on 4 vCPUs (AMD EPYC).", "r²SCAN+rVV10 relaxation, 3 runs (3 to 6 atoms): 19 to 43 s each on 4 vCPUs (AMD EPYC).", "r²SCAN+rVV10 single points, 6 runs (6 atoms): 70 to 431 s each on 4 vCPUs (AMD EPYC).", "r²SCAN+rVV10 band edges, 4 runs (3 to 6 atoms): 5 to 13 s each on 16 vCPUs (AMD EPYC).", "r²SCAN spin–orbit band edges, 2 runs (3 to 6 atoms): 12 to 34 s each on 16 vCPUs (AMD EPYC).", "HSE06 band edges, 2 runs (3 to 6 atoms): 14 to 30 s each on 16 vCPUs (AMD EPYC)."]}